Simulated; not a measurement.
{"formula": "GdSi", "space_group": "Pnma", "property": "electric field gradients and quadrupole couplings", "method": {"name": "r²SCAN", "program": "dft", "known_error": "In our tests on 74 crystals, none a known magnet or with a U, 83 quadrupole couplings lay typically 10% from the measured ones, but small ones can be far off, and in four salts with nearly degenerate d orbitals Fe's Mössbauer splittings were mostly 1.6 to 3 times too large."}, "notes": ["The gradients are for atoms at rest. Vzz is the tensor's principal value of largest size. A coupling is the size of eQVzz/h, for the isotope's tabulated quadrupole moment Q (Stone, IAEA, INDC(NDS)-0833, 2021).", "Spin–orbit coupling is left out, which can move the gradients at and beside Gd. In our tests it moved some heavy elements' by next to nothing, and Bi's in Bi₂Se₃ by over half.", "The gradient at Gd is less sure than the known error says: in our tests on three metals, Gd's was 0.4 to 1.6 times the measured one.", "The gradients are those of the magnetic state, whose order, uneven filling of the orbitals or slight distortion can give a site a gradient or an asymmetry that the structure's symmetry forbids. Where it makes a site's atoms differ, the largest is given. An NQR line leaves out the hyperfine field of that order, which would split it.", "The remaining notes are on the crystal's structure and ground state.", "A real form can lie above another if it is made at high pressure or temperature. DFT can also misrank two forms, as r²SCAN puts rutile above anatase, and hcp Co above bcc.", "r²SCAN can choose the wrong magnetic order in a metal."], "caution": "Some of these results are doubtful; see the notes after them.", "structure": {"cell": {"a": 8.016, "b": 3.869, "c": 5.76}, "sites": [["Gd", "4c", 0.1788, 0.25, 0.1143], ["Si", "4c", 0.037, 0.25, 0.6248]], "relaxed_in": "r²SCAN", "starting_structure": "a measured one from the Crystallography Open Database"}, "values": {"sites": {"Gd": {"Vzz_1e21_V_per_m2": -4.46, "asymmetry": 0.1, "Vzz_axis": "at 42° to its shortest bond (to Si)", "isotope": "155Gd", "quadrupole_coupling_size_MHz": 137, "highest_NQR_line_MHz": 68.5}, "Si": {"Vzz_1e21_V_per_m2": -2.88, "asymmetry": 0.65}}}, "ground_state": {"method": "r²SCAN", "program": "dft", "energy_above_hull_meV_per_atom": 13, "magnetic_order": "antiferromagnetic", "kind_of_order_is_decided_in_this_method": false}, "notes_on_the_results": {"notes": ["Among the atoms of Gd, Vzz lies along 2 different directions.", "At Si, a coarser mesh of k-points may change the gradient by up to a quarter, or by 0.04 × 10²¹ V/m² where it is small.", "The remaining notes are on the crystal's structure and ground state.", "The crystal lies 13 meV per atom above another structure of this formula, one built by analogy with a form of YSi, in space group Cmcm.", "The magnetic order is undecided, since the lowest states are too close to rank with confidence."]}, "run_times": {"this_property": ["r²SCAN single point with electric field gradients, 2 runs (16 atoms, spin-polarised): 38 s (252 k-points) and 78 s (560 k-points) on 16 vCPUs (AMD EPYC)."]}}